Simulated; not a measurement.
{"formula": "Sc2TeO6", "space_group": "P4_2/mnm", "property": "point defect", "of": {"defect": "Sc on Te's site"}, "method": {"name": "r²SCAN supercell at one k-point, searched from several starting structures in PBEsol, relaxed in VASP, given its energies by single points in our DFT code, corrected for its size, and set against HSE06's band edges", "program": "VASP 6.6.1 for the supercells' structures, with our DFT code for their energies, our DFT code for the band edges and the permittivity, and pydefect 0.10.1 for the correction", "known_error": "This sort of defect wasn't checked systematically, but donors' levels deeper than 0.1 eV were 0.4 eV from measured ones on average, and anion vacancies' 0.6 eV, and localised holes were up to 0.8 eV too deep; formation energies were 0.5 eV off for Schottky and Frenkel pairs, nearly all in halides, and a like calculation of neutral oxygen vacancies was 0.8 eV off. All those tests but the oxygen vacancies' had VASP's energies for the supercells, and not our DFT code's. The cells weren't relaxed again in our DFT code, which would usually change the energies only slightly. A capture's relaxation and emission peak are more sensitive to that."}, "notes": ["Charges from +1 to −3 were calculated, in a supercell of 72 atoms whose images lie 9.5 Å apart. There, at one mean-value k-point, away from Γ, VASP relaxed 16 defect structures with PBEsol, and then, with r²SCAN, the best at each charge that the defect held. A relaxation stops, often at its first step in the second functional, once it is predicted to gain under 4 meV more in the first or 8 meV in the second, and that gain is counted. One that runs out of steps may have up to 50 meV left. The size correction (after Kumagai and Oba) uses a static permittivity of 14.7 to 15.6 by axis.", "Where Sc has a partly filled d or f shell, its levels are less sure, since r²SCAN misplaces such a shell.", "The remaining notes are on the crystal's structure and ground state.", "The gap in r²SCAN is typically 20 to 30% too narrow, by our tests."], "caution": "Some of these results are doubtful; see the notes after them.", "values": {"host_band_gap_eV": 4.35, "stable_charges": null, "transition_levels": [{"charges": "0/-1", "above_valence_band_eV": null, "below_conduction_band_eV": null}, {"charges": "-1/-2", "above_valence_band_eV": null, "below_conduction_band_eV": null}, {"charges": "-2/-3", "above_valence_band_eV": 1.37, "below_conduction_band_eV": 2.98, "kind": "hole localised at the defect"}], "formation_energy_with_fermi_level_at_valence_band_top_eV": {"0": null, "-1": null, "-2": 7.94, "-3": 9.31}, "formation_energy_with_fermi_level_in_mid_gap_eV": 2.79, "growth_for_these_energies": {"favours_the_defect": "most", "chemical_potentials_from_elements_at_0_K_eV": {"Sc": -8.13, "Te": -1.31}, "in_equilibrium_with": ["O₂ gas at 1000 K and 1 bar", "solid Sc₆TeO₁₂ (structure by analogy)"]}, "opposite_growth": {"chemical_potentials_from_elements_at_0_K_eV": {"Sc": -8.29, "Te": -0.99}, "in_equilibrium_with": ["O₂ gas at 1000 K and 1 bar", "solid Sc₂Te₅O₁₃ from the Materials Project"], "adds_to_formation_energy_eV": 0.49}, "unpaired_electrons": {"0": null, "-1": 0, "-2": 1, "-3": 0}, "capture_of_a_carrier": {"charge_before": -2, "captures": "electron", "zero_phonon_line_eV": 2.98, "relaxation_energy_eV": 1.21, "mean_phonon_energy_meV": 58, "huang_rhys_factor": 20.9, "classical_barrier_to_nonradiative_capture_eV": 0.64, "emission_peak_if_radiative_eV": 1.77, "emission_width_at_300_K_eV": 0.7}}, "structure": {"cell": {"a": 4.739, "c": 9.46}, "sites": [["Sc", "4e", 0, 0, 0.3351], ["Te", "2a", 0, 0, 0], ["O", "4f", 0.2889, 0.2889, 0], ["O", "8j", 0.3117, 0.3117, 0.3463]], "relaxed_in": "r²SCAN", "starting_structure": "a calculated one from the Alexandria database"}, "ground_state": {"method": "r²SCAN", "program": "our DFT code", "energy_above_hull_meV_per_atom": 11, "magnetic_order": "none"}, "notes_on_the_results": {"notes": ["Aligned by the mean electrostatic potential, HSE06's valence-band top lies 0.79 eV below r²SCAN's, and its conduction-band bottom 0.48 eV above r²SCAN's, whose gap is 3.08 eV with the supercell's settings. These values leave out spin–orbit coupling, which hardly changes the ground state's gap. Unless it is said below, a deep level stays put while those edges move, so its depth changes by that edge's shift.", "The formation energies and levels are from single points in our DFT code with r²SCAN, at the same k-point, on the structures that VASP relaxed: the perfect cell's and the defect's at charges of +1, 0, −1, −2 and −3, and also as the trapped hole distorts it. The elements' energies are our DFT code's too, as the chemical potentials are. The structures, the spins, the orbitals that decide which states count and the relaxation that follows a capture are VASP's. So are r²SCAN's own gap and band edges above, and the energy by which the perfect crystal traps a carrier, which therefore compares only roughly with the energies here.", "At the level (−2/−3) the hole is localised on a single O (one with 3 Sc neighbours). Its energy is taken from the orbital that it empties, in the distorted cell with that orbital filled, since r²SCAN would spread it out, and moves with the valence-band top from r²SCAN to HSE06.", "At a charge of −3, it has 6 O at 2.09 Å, where Te had 6 O at 1.93 Å. At a charge of 0, with one unpaired electron and 74% of the atoms' spin on four O, it has 6 O at 1.94 to 2.12 Å, where Te had 6 O at 1.93 Å, and lies 0.4 Å off the site, and two O have formed a bond of 1.44 Å. At a charge of −2 the defect has the localised hole. 75% of its orbital is on one O. The O's 3 bonds to Sc, of 1.95 to 2.09 Å, lengthen by between 0.09 and 0.16 Å.", "At a charge of −2 the defect can capture an electron from the conduction-band bottom, which frees 2.98 eV. The atoms then move, by 1.9 amu^½ Å in mass-weighted distance, and give 1.21 eV to phonons, so the emission peaks at 1.77 eV. Of that relaxation, 0.43 eV is the correction for the cell's size, mostly for the ions' polarisation beyond it. The motion and its forces are only those within the cell. By the forces that set off that motion, the phonons' mean energy is 58 meV, and so the Huang–Rhys factor is 21. That makes the band 0.63 eV wide at half its height in the cold, and 0.70 eV at 300 K. The two states' parabolas cross 0.64 eV up, which is the classical barrier to capture without light. Any error in HSE06's gap passes into these energies. Stiff modes rule the phonons' mean energy, so the Huang–Rhys factor is a lower bound. The electron is taken from its band's edge, though by this method it first traps itself in this crystal, by 0.73 eV, which would lower the zero-phonon line by as much. In our tests in GaN, this method's emission peaks were 0.15 to 0.9 eV too low.", "The closed shell at a charge of −1 came out unstable beside a stable open one, from whose structure it wasn't started. So a lower form or spin of it may have been missed, and its energy and levels aren't settled. By this method a hole also traps itself in the perfect crystal, by 0.31 eV, so no more than the rest of its depth binds it to the defect.", "These numbers aren't settled, and are only for information. With the Fermi level at the valence-band top, the formation energy came out at 7.75 eV at a charge of −1.", "O₂ is taken as no richer than at 1000 K and 1 bar, and all else is at 0 K. With the Fermi level near enough to the conduction-band bottom its energy is below zero, so it would form until it had pushed the Fermi level back.", "The size correction reaches 1.6 eV, so the energy at a charge of −3 is less sure. Its structure at a charge of −1 isn't described here, and may differ by bonds that are broken or made. Only the nearest neighbours are listed, so longer bonds may be left out. HSE06 often makes so wide a gap too narrow, by a few tenths of an eV or, in the widest, by over 2 eV, so levels may lie further from one edge or both than is given, and one just inside the true gap may be missed. The edges' error also passes into the formation energies of charged states, and of those with a shallow or localised carrier.", "With two or more holes, this defect may have a lower structure than the search found, since two O atoms can then bond, and not every pair was tried. So the values that this is likeliest to change aren't given, and the others are for the structures that were found.", "The remaining notes are on the crystal's structure and ground state.", "The crystal lies 11 meV per atom above another structure of this formula, one from the Materials Project in space group P321."]}, "run_times": {"this_property": ["Our DFT code, r²SCAN single point (18 atoms, 75 k-points): 12 s on 4 vCPUs (Intel Xeon).", "Our DFT code, HSE06 single point with band energies (18 atoms, 32 k-points, bands at 1 k-point): 21 s on 16 vCPUs (AMD EPYC).", "Our DFT code, r²SCAN single point with band energies (18 atoms, 108 k-points, bands at 4 k-points): 21 s on 4 vCPUs (Intel Xeon).", "Our DFT code, r²SCAN DFPT Γ-point phonons, permittivity and Born charges with their ground state (18 atoms, 75 k-points, further k-points of its own for the field's response): 21 s on 16 vCPUs (AMD EPYC).", "pydefect, finite-size charge corrections, 23 runs: 1 to 3 s each on 4 vCPUs (AMD EPYC), summing to 54 s.", "Our DFT code, r²SCAN single point, 7 runs (72 atoms, 1 k-point): from 18 s (charged cell) to 94 s (spin-polarised, charged cell) on 4 vCPUs (Intel Xeon), summing to 6.7 min.", "Our DFT code, r²SCAN single point with band energies (18 atoms, 108 k-points, bands at 14 k-points): 35 s on 4 vCPUs (Intel Xeon).", "Its runs, timed or not, include those on the perfect crystal, and any on an element, but not those behind its hull of competing phases."]}}